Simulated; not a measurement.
{"formula": "Fr2KAmF6", "space_group": "Fm-3m", "property": "Bader charges", "method": {"name": "r²SCAN, with Bader's analysis of the density", "program": "our DFT code", "known_error": "In our tests on over 100 crystals, our DFT code's and VASP's mean charges of an element differed by 0.01 e in the median, and by about 0.3 e at most, in perchlorates, where our DFT code's match a calculation with all the electrons."}, "notes": ["A Bader charge is not an oxidation state: in a salt it's usually smaller, and in an alloy it also counts how the atoms share the space.", "Our own script averages the atoms' charges, and gives any maximum of the density on a bond between two like atoms of a non-metal or metalloid to those atoms.", "The values leave out spin–orbit coupling.", "The remaining notes are on the crystal's structure and ground state.", "Nearly all the compounds of Am and Fr from which the hull is built are copies of like elements' compounds, so a missing competing phase is likelier than usual.", "A partly filled 5f shell has several states in r²SCAN, and a calculation can end in one that is up to 0.1 eV per atom above the lowest, with another gap and another ranking of the magnetic orders. In our tests against measurement, r²SCAN bound trivalent americium too weakly, by about 0.8 eV for each Am atom, and tetravalent by 0.4. So it can make americium divalent where it really isn't.", "The ground state's moments on americium are the spins alone, without the orbital moments that spin–orbit coupling brings. In trivalent americium, the usual kind, the orbital moment cancels the spin, so americium may really have no moment.", "r²SCAN puts the filled 5f levels of americium too high and the empty ones too low, so the real gap may be much wider than r²SCAN's, as it was by 1.5 to 2 eV in our tests of three dioxides.", "With spin–orbit coupling a gap in r²SCAN is usually too narrow, so it needn't be nearer the real one than the gap without.", "r²SCAN can choose the wrong magnetic order, or give one to a crystal that really has none."], "caution": "The crystal's structure or ground state is in some doubt; see the notes after the results.", "structure": {"cell": {"a": 9.677}, "sites": [["Fr", "8c", 0.25, 0.25, 0.25], ["K", "4a", 0, 0, 0], ["Am", "4b", 0.5, 0.5, 0.5], ["F", "24e", 0.2652, 0, 0]], "relaxed_in": "r²SCAN", "starting_structure": "a guess, made by putting other elements into another crystal's structure, with its cell estimated from like compounds, by learned potentials and a fit to DFT's volumes"}, "values": {"mean_charges_e": {"Fr": 0.93, "K": 0.89, "Am": 2.24, "F": -0.83}, "mean_basin_volumes_Å3": {"Fr": 41.5, "K": 18.4, "Am": 17.9, "F": 17.9}}, "ground_state": {"method": "r²SCAN", "program": "our DFT code", "energy_above_hull_meV_per_atom": 0, "magnetic_order": "ferromagnetic", "kind_of_order_is_decided_in_this_method": false}, "notes_on_the_results": {"notes": ["The remaining notes are on the crystal's structure and ground state.", "The magnetic order is undecided, since the lowest states are too close to rank with confidence.", "A distortion to a lower symmetry strains the crystal by up to 0.6% and shifts atoms by up to 0.07 Å, which is averaged out in the structure that is given."]}, "run_times": {"this_property": ["Our DFT code, r²SCAN single point with Bader charges (10 atoms, 6×6×6 k-mesh, spin-polarised): 1.9 min on 4 vCPUs (Intel Xeon)."]}}